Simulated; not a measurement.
{"formula": "MnCoAl2", "space_group": "P4/mmm", "property": "magnetocrystalline anisotropy and orbital moments", "method": {"name": "r²SCAN with spin–orbit coupling, in the projected form, by second variation, summed by tetrahedra", "program": "dft", "known_error": "On 20 ferromagnetic metals in our tests, given their measured structures and orders, it had the measured easy direction for 16 and the anisotropy constant within a factor of two for 10, but another order can reverse its sign. r²SCAN has no unique form for spins that can tilt. On 60 random magnets with small cells, in the DFT code but with smearing, older PAW data and coarser k-meshes, the spin–orbit part in its multicollinear form, which we trust less, differed from the projected form's by a median of 21%, and had the other sign for 6. In the projected form, second variation came within 10% of self-consistent runs for 56 of the 58 of those that had both."}, "notes": ["In the calculated order, spins are opposed in all of the Co–Mn pairs at 2.84 Å and in none of the Co–Co pairs at 3.09 Å. The real crystal's pattern can be another.", "The anisotropy field is 2K/M, the magnetic hardness is √(K/μ₀M²), and the bound on the energy product is for a coercivity as large as that field.", "The anisotropy is for 0 K, and includes the dipolar energy. We haven't tested the orbital moments against measurements.", "The remaining notes are on the crystal's structure and ground state.", "r²SCAN puts the magnetic metals Cr, Fe and Co too low in energy beside many of their compounds, so one that has been made can seem unstable, most of all where that element is among its competing phases.", "r²SCAN can give a metal moments that are too large, or that the real one lacks, and can choose the wrong order."], "caution": "The crystal's structure or ground state is in some doubt; see the notes after the results.", "structure": {"cell": {"a": 4.021, "c": 3.092}, "sites": [["Mn", "1a", 0, 0, 0], ["Co", "1c", 0.5, 0.5, 0], ["Al", "2e", 0, 0.5, 0.5]], "relaxed_in": "r²SCAN", "starting_structure": "a calculated one from the Alexandria database"}, "values": {"anisotropy_constant_MJ_per_m3": 0.85, "anisotropy_energy_meV_per_magnetic_atom": 0.13, "easy_axis": "c", "direction_is_clear_of_the_k_point_error": true, "anisotropy_field_T": 4.5, "magnetic_hardness_parameter": 2.17, "bound_on_the_energy_product_kJ_per_m3": 45, "spin_magnetisation_T": 0.48, "orbital_moments_μB": {"spins along c": {"Mn": 0.02, "Co": 0.028}, "spins along a": {"Mn": 0.02, "Co": 0.036}}}, "ground_state": {"method": "r²SCAN", "program": "dft", "energy_above_hull_meV_per_atom": 58, "magnetic_order": "ferrimagnetic"}, "notes_on_the_results": {"notes": ["Spin–orbit coupling is added to the collinear state by second variation. In r²SCAN the spin moments within atomic spheres are Mn 2.92, Co −0.93, Al −0.03 μB. The magnetic atoms are taken to be those of Mn and Co.", "The easy axis is c. Spins at right angles to it, along a, cost 0.132 meV per magnetic atom more, so K = 0.85 MJ/m³, to within about 0.02 from the k-points and how they are summed.", "In meV per magnetic atom, the energy along a less that along c is made of +0.112 from spin–orbit coupling in second variation with smearing, −0.003 from removing the smearing and +0.023 from the dipolar fields between the atoms (without a sample's shape). Half the change in each element's spin–orbit energy is Mn +0.025, Co +0.083, Al +0.002. That splits what two elements cause together equally between them, and would add up to the first part if second order were exact.", "Orbital moments are means over a site's atoms, projected on orthogonalised (Löwdin) atomic orbitals, in second variation, and positive where parallel to the atom's spin.", "The dipolar part is summed over the spin density of the run without spin–orbit coupling. It leaves out each atom's field on itself, taking an atom to be all the points that lie nearest to it. With touching spheres as the atoms, it would be +0.020 meV per magnetic atom, in place of +0.023.", "In its projected form, r²SCAN sees the spin density only along the direction that is being tested, so a tilt of the spins away from that direction has no exchange field.", "The finest k-mesh has 6,912 points. The directions' energies are summed on it by tetrahedra, which have no smearing but converge more slowly with the k-mesh. The density, the spin and orbital moments and the elements' shares have a Gaussian smearing of 0.1 eV. The PAW data and the cutoff, of 561 eV, are the defaults of the DFT code.", "The remaining notes are on the crystal's structure and ground state.", "Another structure of this formula, one from the Materials Project in space group P4/mmm too but with its atoms arranged differently, lies 37 meV per atom below the crystal."]}, "run_times": {"this_property": ["r²SCAN single point (4 atoms, 864 k-points, spin-polarised): 19 s on 4 vCPUs (Intel Xeon).", "NumPy and SciPy, dipolar sum over the spin density: 2 s on 4 vCPUs (Intel Xeon).", "r²SCAN single point with force-theorem magnetic anisotropy, continued from the converged state (4 atoms, 864 k-points, 6,912-point k-mesh for the non-self-consistent bands, spin-polarised): 97 s on 4 vCPUs (Intel Xeon).", "Together these used 7.9 vCPU-minutes."]}}